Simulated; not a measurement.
{"material": "amorphous Ni₆₂N₂₃Mo₁₅", "family": "amorphous metals", "design": {"base": "Ni", "second": "N", "second_percent": 23, "third": "Mo", "third_percent": 15, "fourth": null, "fourth_percent": 0}, "nominal_atomic_percent": {"Mo": 15.0, "N": 23.0, "Ni": 62.0}, "method": "One cell of this glass, which learned potentials quenched from the melt and DFT then relaxed. One cell's values scatter about the glass's. Where there is nitrogen, springs keep its atoms from pairing while a cell is hot, so a real melt might lose that nitrogen as gas. So fast a quench leaves more disorder than a real glass has, and the composition may really crystallise or unmix. VASP then calculated the cells in r²SCAN at one k-point, without spin. A cell counts as relaxed if no force is over 0.15 eV/Å. For the moduli, our DFT code relaxed the atoms of this cell further, to a tolerance of 0.01 eV/Å, in r²SCAN at one k-point, at VASP's volume and with spin treated as in VASP. No atom moved by more than 0.10 Å. Our DFT code then relaxed the atoms again under each of six strains, at ±1%. A cell gives no moduli if an atom then moves by over 0.15 Å. One k-point is coarse for a metal, so a finer mesh could move the moduli either way. The moduli are Voigt's averages, an upper bound. Neighbours are counted within the mean of their solid-angle shells (but within 0.4 Å of the sum of their covalent radii for a pair with N), and their means are over the atoms. The mean bond length averages each kind of bond's median. The formation energy is from the elements' crystals and molecules, whose runs had their own cutoff and k-meshes, with no correction.", "check_against_measurements": {"summary": "Against measurements on amorphous metals, this method's mean error, and its root-mean-square error in a change, were: density 3% high and 9% (31 cases); Young's modulus 9% low and 17% (58 cases, and 2 with no value). Over amorphous materials of all sorts, they were 1% high and 2% for 50 bond lengths, and 1% high and 13% for 53 coordination numbers. No formation energy or thermal conductivity was compared. Magnetisations were compared almost only for alloys rich in Fe, Co and Ni. The spins start parallel, so a dilute alloy can keep a moment here and really be no ferromagnet, as Co₄₅Y₅₅ did, with 0.12 T. Moduli for which DFT relaxed the atoms under strain, as here, weren't compared with measurements. In those that were, a learned potential proposed how the atoms shift, which relaxes them less fully, and so gives stiffer values. So this record's method is probably further below measured moduli, on average, than that comparison shows.", "properties": {"density": {"bar": "missed, with an error in a change of 9%, against a bar of 5.5% and 80% for predicting no change", "least_change_taken_as_resolved": "10%"}, "Young's modulus": {"bar": "unchecked", "least_change_taken_as_resolved": "22%"}}}, "atoms_in_the_cell": {"Mo": 15, "N": 22, "Ni": 61}, "density_g_per_cm3": 8.407, "youngs_modulus_gpa": 125.773, "mean_coordination": 10.204, "mean_bond_length_angstrom": 2.437, "formation_energy_ev_per_atom": 0.05, "bulk_modulus_gpa": 193.519, "shear_modulus_gpa": 45.187, "failures": [], "structure_from_the_learned_potential": {"cubic_cell_side_angstrom": 10.193, "positions_angstrom": {"Mo": [[8.711, 3.604, 7.93], [1.7, 0.174, 6.525], [1.695, 8.489, 3.557], [6.463, 6.648, 2.788], [5.649, 9.387, 1.07], [10.187, 6.87, 6.277], [1.737, 1.5, 3.481], [8.611, 6.81, 9.528], [5.103, 6.681, 5.9], [0.147, 4.09, 5.514], [7.693, 3.116, 0.771], [4.277, 5.902, 0.838], [8.702, 1.347, 4.755], [4.133, 9.128, 5.802], [9.258, 9.761, 7.555]], "N": [[9.991, 1.376, 3.206], [4.962, 7.575, 1.739], [9.098, 7.782, 7.737], [7.44, 6.548, 0.977], [2.773, 8.855, 7.156], [0.455, 4.08, 7.509], [5.461, 8.243, 7.094], [7.431, 2.476, 9.011], [9.465, 3.841, 1.256], [0.223, 7.576, 4.456], [4.498, 9.209, 9.607], [8.798, 2.853, 6.045], [9.999, 0.335, 5.902], [0.319, 6.574, 10.169], [3.614, 5.649, 6.672], [2.386, 10.086, 4.528], [2.832, 1.639, 7.068], [5.212, 2.563, 5.274], [7.819, 5.273, 8.593], [6.107, 7.894, 4.349], [8.742, 5.63, 5.952], [5.692, 0.11, 2.843]], "Ni": [[5.976, 3.355, 8.193], [3.948, 10.152, 3.407], [4.524, 4.044, 6.098], [7.26, 1.194, 7.589], [4.712, 3.343, 0.111], [3.052, 3.962, 1.728], [9.838, 3.337, 3.038], [2.531, 6.18, 5.066], [4.405, 5.201, 8.396], [9.721, 9.773, 2.651], [9.644, 9.535, 0.213], [8.578, 5.393, 1.855], [0.604, 7.807, 1.356], [5.762, 4.241, 2.054], [5.492, 9.799, 8.153], [9.323, 9.037, 5.019], [7.475, 9.474, 9.468], [2.751, 8.92, 9.093], [2.5, 7.062, 7.441], [6.929, 2.913, 5.799], [2.172, 4.664, 7.121], [4.963, 7.499, 8.933], [3.397, 1.653, 1.801], [1.989, 4.049, 3.784], [7.943, 8.336, 1.316], [1.696, 10.098, 1.234], [7.048, 5.309, 6.871], [3.884, 0.73, 9.889], [3.228, 8.357, 1.442], [2.52, 4.364, 9.662], [10.129, 1.583, 1.316], [3.602, 2.71, 8.319], [0.773, 5.114, 1.209], [7.002, 9.765, 5.913], [7.218, 7.945, 7.507], [2.281, 6.715, 9.978], [7.19, 9.3, 3.495], [6.478, 5.311, 10.0], [0.538, 5.441, 8.734], [2.387, 6.308, 2.445], [0.453, 5.832, 3.696], [4.189, 7.657, 3.647], [7.406, 2.964, 3.26], [1.18, 2.433, 7.871], [4.774, 1.414, 6.647], [8.953, 1.338, 9.338], [5.728, 1.766, 1.932], [7.822, 0.605, 1.373], [6.13, 1.349, 9.769], [2.396, 2.659, 5.622], [0.077, 3.322, 9.896], [8.991, 7.476, 3.213], [4.147, 5.251, 3.519], [5.985, 1.158, 4.354], [7.592, 7.062, 5.19], [8.434, 5.032, 4.188], [6.184, 4.788, 4.46], [2.062, 2.169, 0.066], [1.011, 0.39, 9.089], [4.208, 2.869, 3.759], [0.546, 8.036, 8.75]]}}, "structure_relaxed_by_dft": {"cubic_cell_side_angstrom": 10.171, "positions_angstrom": {"Mo": [[8.618, 3.883, 7.91], [1.798, 0.141, 6.512], [1.653, 8.498, 3.502], [6.48, 6.682, 2.813], [5.733, 9.353, 1.069], [10.134, 6.747, 6.255], [1.739, 1.406, 3.588], [8.541, 6.837, 9.557], [5.01, 6.609, 5.996], [0.047, 3.853, 5.588], [7.721, 3.107, 0.669], [4.214, 5.824, 0.859], [8.715, 1.341, 4.782], [4.313, 9.147, 5.541], [9.271, 9.751, 7.481]], "N": [[9.999, 1.43, 3.203], [5.028, 7.497, 1.684], [9.145, 7.792, 7.668], [7.54, 6.526, 1.099], [2.865, 8.712, 6.837], [0.456, 3.89, 7.8], [5.449, 7.957, 7.322], [7.44, 2.519, 8.899], [9.51, 3.649, 1.237], [0.362, 7.43, 4.462], [4.327, 9.097, 9.791], [8.678, 2.687, 6.202], [10.08, 0.34, 5.866], [0.272, 6.623, 10.145], [3.487, 5.553, 6.6], [2.622, 9.981, 4.474], [3.002, 1.54, 7.059], [5.175, 2.524, 5.276], [7.548, 5.484, 8.516], [5.609, 7.881, 4.537], [8.901, 5.272, 6.242], [5.816, 0.136, 2.772]], "Ni": [[5.969, 3.486, 8.23], [3.996, 10.078, 3.147], [4.462, 3.978, 6.117], [7.235, 1.112, 7.589], [4.634, 3.343, 0.218], [2.892, 4.023, 1.746], [9.874, 3.372, 3.158], [2.496, 6.166, 4.995], [4.232, 5.113, 8.366], [9.785, 9.822, 2.635], [9.633, 9.583, 0.206], [8.465, 5.187, 2.059], [0.658, 7.882, 1.28], [5.895, 4.293, 2.023], [5.371, 9.608, 8.221], [9.41, 9.002, 4.992], [7.474, 9.464, 9.423], [2.808, 9.067, 8.679], [2.393, 7.003, 7.357], [6.857, 2.93, 5.84], [2.0, 4.609, 7.023], [4.575, 7.383, 8.974], [3.33, 1.799, 1.906], [2.044, 3.997, 3.889], [7.988, 8.358, 1.343], [1.691, 10.165, 1.299], [7.009, 5.445, 6.705], [3.845, 0.666, 10.114], [3.274, 8.389, 1.141], [2.466, 4.319, 9.636], [10.068, 1.721, 1.305], [3.8, 2.486, 8.406], [0.616, 5.163, 1.199], [6.938, 9.752, 5.869], [7.25, 7.939, 7.48], [2.271, 6.708, 9.879], [7.404, 9.513, 3.413], [6.463, 5.294, 10.033], [0.534, 5.511, 8.698], [2.289, 6.37, 2.361], [0.429, 5.679, 3.711], [4.08, 7.636, 3.41], [7.457, 3.102, 3.344], [1.444, 2.365, 7.907], [4.917, 1.253, 6.597], [8.952, 1.377, 9.248], [5.74, 1.814, 1.907], [7.827, 0.665, 1.273], [6.046, 1.374, 9.653], [2.425, 2.585, 5.663], [0.1, 3.363, 9.725], [9.063, 7.474, 3.216], [4.111, 5.265, 3.414], [6.017, 1.19, 4.3], [7.406, 7.501, 5.012], [8.391, 5.262, 4.462], [6.117, 4.836, 4.466], [2.053, 2.147, 0.095], [1.003, 0.394, 9.056], [4.264, 2.923, 3.761], [0.561, 8.059, 8.701]]}}, "run_times": ["tight r²SCAN relaxation in our DFT code, 6 runs (98 to 102 atoms): 32 to 71 s each on 16 vCPUs (AMD EPYC, Intel Xeon).", "r²SCAN relaxations in our DFT code at a strain of each sign, 16 runs (98 to 102 atoms): 58 to 223 s each on 16 vCPUs (AMD EPYC, Intel Xeon)."]}